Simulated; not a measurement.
{"formula": "Cs2NaYCl6", "space_group": "Fm-3m", "property": "Seebeck coefficient against doping and temperature", "of": {"carriers": "electrons"}, "method": {"name": "Boltzmann equation at a constant relaxation time, on HSE06's bands with spin–orbit coupling, as our own script fitted them to its levels and r²SCAN's", "program": "The DFT code and BoltzTraP2 26.3.1", "known_error": "In our only tests with gaps over 1 eV in r²SCAN, on three oxides and TiCoSb, whose gaps reach 2.2 eV, it fell short of all 14 measured coefficients, typically by a third."}, "notes": ["BoltzTraP2 interpolated the bands from 29 k-points that symmetry leaves distinct, and misses further points near the edges by about 1 meV.", "Each mass is that of one parabolic band with as many electrons and the same conductivity or Seebeck coefficient.", "While one sign of carrier conducts, the coefficient depends on how the relaxation time changes with energy, and not on its length. The second set of values has scattering in proportion to the density of states, which in doped crystals missed measurements by more, nearly always falling short, and sometimes had the wrong sign.", "Doping only moves the Fermi level in the static crystal's bands, which is crude at 10²¹ per cm³. Phonon drag and polarons are left out, and whether the crystal can be so doped or so heated isn't calculated.", "The remaining notes are on the crystal's structure and ground state.", "The gap of a halide in r²SCAN+rVV10 is typically 25 to 35% too narrow, by our tests."], "caution": "Some of these results are doubtful; see the notes after them.", "values": {"net_doping_per_cm3": [1e+18, 1e+19, 1e+20, 1e+21], "seebeck_coefficient_microvolt_per_K": {"300 K": [-646, -449, -259, -105], "600 K": [-746, -548, -351, -165], "900 K": [-790, -592, -394, -200]}, "seebeck_coefficient_with_scattering_by_density_of_states_microvolt_per_K": {"300 K": [-563, -366, -181, -46], "600 K": [-670, -472, -277, -102], "900 K": [-737, -539, -343, -160]}, "conductivity_over_relaxation_time_1e18_per_ohm_m_s": {"300 K": [0.017, 0.17, 1.6, 14], "600 K": [0.013, 0.13, 1.3, 12], "900 K": [0.01, 0.1, 1.0, 9.3]}, "fermi_level_above_the_conduction_band_bottom_eV": {"300 K": [-0.12, -0.06, 0.0, 0.1], "600 K": [-0.32, -0.2, -0.08, 0.06], "900 K": [-0.54, -0.36, -0.18, 0.01]}, "conductivity_mass_in_electron_masses": {"300 K": [1.7, 1.7, 1.7, 2.0], "600 K": [2.1, 2.1, 2.2, 2.4], "900 K": [2.7, 2.7, 2.8, 3.0]}, "seebeck_mass_in_electron_masses": {"300 K": [3.3, 3.3, 3.4, 3.8], "600 K": [3.5, 3.5, 3.5, 3.5], "900 K": [3.3, 3.3, 3.3, 3.2]}, "highest_power_factor_over_relaxation_time_1e10_W_per_m_K2_s": {"300 K": 16, "600 K": 32, "900 K": 37}, "doping_at_that_power_factor_per_cm3": {"300 K": 7e+20, "600 K": 9e+20, "900 K": 1e+21}, "seebeck_coefficient_at_that_power_factor_microvolt_per_K": {"300 K": -128, "600 K": -171, "900 K": -200}, "gap_of_these_bands_eV": 6.48}, "structure": {"cell": {"a": 10.64}, "sites": [["Cs", "8c", 0.25, 0.25, 0.25], ["Na", "4a", 0, 0, 0], ["Y", "4b", 0.5, 0.5, 0.5], ["Cl", "24e", 0.254, 0, 0]], "relaxed_in": "r²SCAN+rVV10", "starting_structure": "a measured one from the Crystallography Open Database"}, "ground_state": {"method": "r²SCAN+rVV10", "program": "dft", "energy_above_hull_meV_per_atom": 0, "magnetic_order": "none"}, "notes_on_the_results": {"notes": ["The bands are r²SCAN's, corrected by a fit to HSE06's own levels at 30 k-points. Near the edges the fit misses a point that is left out of it by about 2 meV, on average.", "The bands have a gap of 6.48 eV, against a gap of 5.58 eV in r²SCAN with spin–orbit coupling.", "Within 0.3 eV of their bottom, the conduction bands have minima at Γ (one valley, shared by 2 bands) and at Γ (one valley, 0.04 eV higher).", "The highest power factor is sought among the dopings of 10¹⁷ to 10²¹ per cm³ that give the coefficient the carriers' own sign, and leave the Fermi level within 0.5 eV of the gap. At 900 K it is still rising at one of those limits."]}, "run_times": {"this_property": ["r²SCAN single point, 2 runs (10 atoms): 5 s (3×3×3 k-mesh) and 6 s (5×5×5 k-mesh) on 4 vCPUs.", "r²SCAN single point with band energies, 2 runs (10 atoms, 3×3×3 k-mesh): 6 s (bands at 2 k-points) and 7 s (bands at 20 k-points) on 4 vCPUs (AMD EPYC).", "r²SCAN+SOC single point with band energies, 2 runs (10 atoms, 3×3×3 k-mesh): 5 s (bands at 10 k-points) and 14 s (bands at 39 k-points) on 16 vCPUs (Intel Xeon).", "r²SCAN+SOC single point with band energies (10 atoms, 3×3×3 k-mesh, bands at 3 k-points): 13 s on 4 vCPUs (Intel Xeon).", "Gaussian-process model of a hybrid's correction to the bands, 3 runs: 1 to 2 s each on 4 vCPUs (Intel Xeon), summing to 4 s.", "HSE06+SOC single point with band energies, 2 runs (10 atoms, 16 k-points, light settings): 29 s (bands at 3 k-points) and 84 s (bands at 24 k-points) on 16 vCPUs (Intel Xeon).", "BoltzTraP2, band interpolation and Boltzmann transport (10 atoms, 15 bands, 29 irreducible k-points): 5 s on 4 vCPUs (Intel Xeon).", "BoltzTraP2, band interpolation and search for valleys (10 atoms, 15 bands, 29 irreducible k-points): 2 s on 4 vCPUs (Intel Xeon).", "Together these used 38 vCPU-minutes."]}}